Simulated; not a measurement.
{"formula": "BaGaSiH", "space_group": "P3m1", "property": "relaxed structure and formation energy", "method": {"name": "r²SCAN", "program": "dft", "known_error": "On compounds other than oxides and halides in our tests, it missed measured formation enthalpies by 0.06 eV per atom and volumes by 1.6% on average. Its competing phases and elements may have used any of our builds. Put on one zero, their energies agreed within 0.13 meV per atom in nine of ten, but about one magnetic run in fifty ended in another state."}, "notes": ["A learned potential took the relaxation's first steps, and DFT finished it. No distortion of lower symmetry was looked for, except any that an order of spins or orbitals brings, so the crystal may be unstable against one.", "The hull is built from a list of measured and predicted phases of these elements, in the same method. Most of those were relaxed by a learned potential and then loosely by DFT, which in a few left the potential's cell as it was.", "The formation energy leaves out zero-point energy, which matters with so much hydrogen.", "The formation energy is relative to bcc Ba, α-Ga, diamond Si and H₂ molecules.", "Our list of phases has no other structure of this formula, so none was compared."], "structure": {"cell": {"a": 4.272, "c": 5.256}, "sites": [["Ba", "1a", 0, 0, 0], ["Ga", "1b", "1/3", "2/3", 0.4581], ["Si", "1c", "2/3", "1/3", 0.5433], ["H", "1b", "1/3", "2/3", 0.1291]], "relaxed_in": "r²SCAN", "before_relaxation": {"source": "a calculated one from the Materials Project", "space_group": "P3m1", "cell": {"a": 4.277, "c": 5.285}, "sites": [["Ba", "1a", 0, 0, 0], ["Ga", "1b", "1/3", "2/3", 0.4582], ["Si", "1c", "2/3", "1/3", 0.5423], ["H", "1b", "1/3", "2/3", 0.1296]]}}, "values": {"formation_energy_eV_per_atom": -0.528, "energy_above_hull_meV_per_atom": 0, "cohesive_energy_eV_per_atom": 3.5, "band_gap_eV": 0.77, "gap_is_direct": false, "least_direct_gap_eV": 1.28, "density_g_per_cm3": 4.72, "volume_Å3_per_atom": 20.76, "magnetic_order": "none", "dimensions_of_bonding": 3, "is_polar": true, "nearest_neighbours_Å": {"Ga–H": 1.73, "Ga–Si": 2.51, "Ba–H": 2.56}, "neighbours": {"Ba": "3 H at 2.56 Å, 3 Si at 3.44 Å and 3 Ga at 3.45 Å [3 more Si at 3.77 Å]", "Ga": "1 H at 1.73 Å, 3 Si at 2.51 Å and 3 Ba at 3.45 Å", "Si": "3 Ga at 2.51 Å and 3 Ba at 3.44 Å [3 more Ba at 3.77 Å]", "H": "1 Ga at 1.73 Å and 3 Ba at 2.56 Å [HGaBa₃ tetrahedron, angles 105 to 113°]"}, "lowest_mixture_of_other_formulas": [{"formula": "BaGa2H2", "space_group": "P-3m1", "share_of_atoms": 0.625, "formation_energy_eV_per_atom": -0.555, "structure_is_from": "the Materials Project"}, {"formula": "BaSi2", "space_group": "Pnma", "share_of_atoms": 0.375, "formation_energy_eV_per_atom": -0.456, "structure_is_from": "the Materials Project"}], "energy_above_that_mixture_meV_per_atom": -10}, "measured": ["Measured: volume 21.11 Å³/atom (diffraction)."], "notes_on_the_results": {"notes": ["Through its 3 H, Ba shares corners with 6 Ba (Ba–H–Ba 113°). That count leaves out Ga and Si.", "The relaxed crystal is itself among the listed phases, one from the Materials Project, and the Materials Project or the COD lists a sample in its space group.", "No moments survive from a start with parallel spins.", "The band gap is indirect, from a point near k = (0.02, 0.01, 0.5) to M. The least direct gap lies at a point near k = (0.44, 0, 0.1). Here k is in the reciprocal axes of the conventional cell.", "At its size, the gap in r²SCAN is typically 20 to 40% too narrow, by our tests, and can be under half the real one."]}, "run_times": {"relaxation_and_ground_state": ["r²SCAN single point, 2 runs (4 atoms): 5 s (525 k-points) and 7 s (135 k-points, spin-polarised) on 4 vCPUs.", "r²SCAN relaxation (4 atoms, 135 k-points, 6 steps): 7 s on 4 vCPUs (Intel Xeon 6975P-C).", "r²SCAN single point with band energies, 3 runs (4 atoms, 288 k-points): from 7 s (bands at 36 k-points) to 9 s (bands at 41 k-points) on 4 vCPUs, summing to 24 s.", "Together these used 2.9 vCPU-minutes."]}}